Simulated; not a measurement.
{"formula": "La2ZnP4", "space_group": "P-4m2", "property": "electric field gradients and quadrupole couplings", "method": {"name": "r²SCAN", "program": "dft", "known_error": "In our tests on 74 crystals, 83 quadrupole couplings of various elements lay typically 10% from the measured ones, and within 25% four times in five, though small ones can be far off."}, "notes": ["The gradients are for atoms at rest. Vzz is the tensor's principal value of largest size. A coupling is the size of eQVzz/h, for the isotope's tabulated quadrupole moment Q (Stone, IAEA, INDC(NDS)-0833, 2021). A site's number counts its element's sites in the structure's order."], "caution": "Some of these results are doubtful; see the notes after them.", "structure": {"cell": {"a": 3.843, "c": 10.328}, "sites": [["La", "2g", 0, 0.5, 0.2603], ["Zn", "1a", 0, 0, 0], ["P", "1c", 0.5, 0.5, 0.5], ["P", "1d", 0, 0, 0.5], ["P", "2g", 0, 0.5, 0.8588]], "relaxed_in": "r²SCAN", "starting_structure": "a guess, made by putting other elements into another crystal's structure, and relaxing or resizing it with learned potentials"}, "values": {"sites": {"La": {"Vzz_1e21_V_per_m2": -6.07, "asymmetry": 0.36, "Vzz_axis": "at right angles to c", "isotope": "139La", "quadrupole_coupling_size_MHz": 30.2, "highest_NQR_line_MHz": 6.39}, "Zn": {"Vzz_1e21_V_per_m2": -0.62, "asymmetry": 0.0, "isotope": "67Zn", "quadrupole_coupling_size_MHz": 1.84, "highest_NQR_line_MHz": 0.552}, "P1": {"Vzz_1e21_V_per_m2": -15.7, "asymmetry": 0.0}, "P2": {"Vzz_1e21_V_per_m2": -15.4, "asymmetry": 0.0}, "P3": {"Vzz_1e21_V_per_m2": -3.35, "asymmetry": 0.2}}}, "ground_state": {"method": "r²SCAN", "program": "dft", "energy_above_hull_meV_per_atom": 162, "magnetic_order": "none"}, "notes_on_the_results": {"notes": ["At Zn, P1, P2 and P3, a coarser mesh of k-points may change the gradient by up to a quarter, or by 0.04 × 10²¹ V/m² where it is small."]}, "run_times": {"this_property": ["r²SCAN single point with electric field gradients (7 atoms, 2,560 k-points): 15 s on 16 vCPUs (Intel Xeon).", "r²SCAN single point with electric field gradients (7 atoms, 1,296 k-points): 16 s on 4 vCPUs (AMD EPYC).", "Together these used 5.1 vCPU-minutes."]}}